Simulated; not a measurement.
{"formula": "Ba2BiTe", "space_group": "Cmcm", "property": "Bader charges", "method": {"name": "r²SCAN+rVV10, with Bader's analysis of the density", "program": "our DFT code", "known_error": "In our tests on over 100 crystals, our DFT code's and VASP's mean charges of an element differed by 0.01 e in the median, and by about 0.3 e at most, in perchlorates, where our DFT code's match a calculation with all the electrons."}, "notes": ["Sites are numbered by element in the order of the structure's list, and are given only where an element's atoms differ by 0.05 e or more.", "A Bader charge is not an oxidation state: in a salt it's usually smaller, and in an alloy it also counts how the atoms share the space.", "Our own script averages the atoms' charges, and gives any maximum of the density on a bond between two like atoms of a non-metal or metalloid to those atoms.", "Electrons between the atoms, as in an electride, count as an atom's unless the density has a maximum there.", "The values leave out spin–orbit coupling.", "The remaining notes are on the crystal's structure and ground state.", "r²SCAN+rVV10 can give a metal moments that are too large, or that the real one lacks, and can choose the wrong order."], "caution": "The crystal's structure or ground state is in some doubt; see the notes after the results.", "structure": {"cell": {"a": 4.97, "b": 27.119, "c": 5.074}, "sites": [["Ba", "4c", 0, 0.0611, 0.25], ["Ba", "4c", 0, 0.3159, 0.25], ["Bi", "4c", 0, 0.4546, 0.25], ["Te", "4c", 0, 0.1878, 0.25]], "relaxed_in": "r²SCAN+rVV10", "starting_structure": "a calculated one from the Alexandria database"}, "values": {"mean_charges_e": {"Ba": 1.33, "Bi": -1.22, "Te": -1.43}, "charges_of_unlike_sites_e": {"Ba1": 1.25, "Ba2": 1.4}, "mean_basin_volumes_Å3": {"Ba": 30.7, "Bi": 52.1, "Te": 57.4}}, "ground_state": {"method": "r²SCAN+rVV10", "program": "our DFT code", "energy_above_hull_meV_per_atom": 89, "magnetic_order": "antiferromagnetic"}, "notes_on_the_results": {"notes": ["The remaining notes are on the crystal's structure and ground state.", "The ground state's bands, in r²SCAN+rVV10, touch or overlap only slightly, and that functional can close a real gap.", "Spin–orbit coupling takes the ground state's density of states at the Fermi level from 0.10 to 0.31 per eV per atom.", "The moments vanish in a run with spin–orbit coupling, so the magnetic order that is given may exist only without it."]}, "run_times": {"this_property": ["Our DFT code, r²SCAN+rVV10 single point with Bader charges, 2 runs (16 atoms, 140 k-points, spin-polarised): 97 s to 1.9 min each on 16 vCPUs (AMD EPYC)."]}}